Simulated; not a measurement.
{"formula": "BaRhIrGa2", "space_group": "I-4m2", "property": "orbital make-up of the electronic states", "method": {"name": "r²SCAN, with Löwdin's projections of the states", "program": "our DFT code", "known_error": "In our tests on 61 crystals, our DFT code and VASP agreed within 0.05 eV on a centre and 1 point on a share nine times in ten, but another choice of orbitals often changes a share by 10 to 60% of itself, and typically moves a centre by 0.1 eV, or by 0.3 for an early metal's d and 0.7 for a metal's p."}, "notes": ["Our DFT code projects the states on free atoms' orbitals, made orthogonal by Löwdin's method, and our own script averages over energy, so counts and shares are approximate.", "A shell's centre is the mean energy of the middle 80% of its filled states, over all its element's atoms, and its marks are the means around their 10% and 90% points. Its count includes its share of the bonds, so a formally empty shell has one too.", "Energies are from the Fermi level, and states are counted down to −12 eV, or −17 for Ba 5p, Ga 4s and Ga 4p. A shell may have gaps between its marks, so its centre is a mean and needn't be a level. Weight in a distant band can pull a mark far out, and the centre too.", "Densities of states are of both spins, and are converged to about 5%, except beside narrow peaks and in dips. Those at the Fermi level are averaged over about 0.1 eV, so beside a steep edge they take in its tail.", "The rest of the states lies in shells that aren't named, such as most elements' outer s, or in no orbital, as between the atoms. Most metals' empty p shells aren't projected on, so their neighbours' counts and shares take in part of that weight.", "The empty d shell of Ba is projected on for the shares, and not for the counts.", "The d shell of Ba is wide enough to take in part of the neighbours' states, so its weight at the Fermi level can be too high.", "These states are calculated without spin–orbit coupling, which would split Ba 5p and Ir 5d."], "structure": {"cell": {"a": 4.415, "c": 10.604}, "sites": [["Ba", "2a", 0, 0, 0], ["Rh", "2c", 0, 0.5, 0.25], ["Ir", "2d", 0, 0.5, 0.75], ["Ga", "4e", 0, 0, 0.3553]], "relaxed_in": "r²SCAN", "starting_structure": "a calculated one from the Open Quantum Materials Database"}, "values": {"filled_shells": {"Ba 5p": {"electrons_per_atom": 5.9, "centre_eV": -13.33, "lower_mark_eV": -13.6, "upper_mark_eV": -12.1}, "Rh 4d": {"electrons_per_atom": 8.5, "centre_eV": -2.31, "lower_mark_eV": -4.2, "upper_mark_eV": -1.2}, "Ir 5d": {"electrons_per_atom": 8.2, "centre_eV": -2.52, "lower_mark_eV": -4.4, "upper_mark_eV": -1.2}, "Ga 4s": {"electrons_per_atom": 1.3, "centre_eV": -6.73, "lower_mark_eV": -8.1, "upper_mark_eV": -2.7}, "Ga 4p": {"electrons_per_atom": 2.3, "centre_eV": -2.85, "lower_mark_eV": -6.8, "upper_mark_eV": -0.8}}, "states_at_the_fermi_level_per_eV_per_atom": 0.24, "mean_states_per_eV_per_atom_in_ranges_from_the_fermi_level": {"−1.5 to 0 eV": 0.62, "−0.3 to 0 eV": 0.16, "0 to 0.3 eV": 0.45, "0 to 1.5 eV": 0.52}, "shares_at_the_fermi_level_percent": {"Ga 4p": 37, "Ba 5d": 19, "Ir 5d": 17, "Rh 4d": 12, "Ga 4s": 7, "the rest": 7}, "states_at_the_fermi_level_per_eV_per_atom_of_its_element": {"Ba 5d": 0.23, "Rh 4d": 0.15, "Ir 5d": 0.2, "Ga 4s": 0.04, "Ga 4p": 0.22}}, "ground_state": {"method": "r²SCAN", "program": "our DFT code", "energy_above_hull_meV_per_atom": 48, "magnetic_order": "none"}, "notes_on_the_results": {"notes": ["Within 1.5 eV of the Fermi level the density of states, per eV and atom and averaged over about 0.1 eV, is highest (1.29) at −1.30 eV. Within 1.5 eV of the Fermi level it is lowest (0.17) at −0.15 eV."]}, "run_times": {"this_property": ["Our DFT code, r²SCAN single point with density of states, 2 runs (5 atoms, 9×9×9 k-mesh, 16×16×16 k-mesh for the density of states): 63 to 69 s each on 4 vCPUs (AMD EPYC).", "Of these, the runs added for the analysis of the shells (methods run: r²SCAN) used 4.6 vCPU-minutes.", "Of these, the runs added for the analysis of the Fermi level (methods run: r²SCAN) used 4.2 vCPU-minutes.", "A calculation may also rest on runs that weren't added for it."]}}